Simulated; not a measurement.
{"formula": "C12H9CoO4", "space_group": "C2/c", "property": "refractive index and optical absorption", "method": {"name": "r²SCAN+rVV10 by independent particles, moved to HSE06's gap, without excitons, local fields, phonons or spin–orbit coupling", "program": "dft"}, "notes": ["Local fields would lower the index and the absorption most for light polarised perpendicular to its chains.", "The onsets share the error of HSE06's gap. In our tests on eight compounds of Cr, Fe, Co or Ni without moments, HSE06's gap was always wider than the measured one, by 0.5 to 2.3 eV, about as much as it lay above plain r²SCAN's.", "Coordinates of k are in the reciprocal axes of the conventional cell.", "The remaining notes are on the crystal's structure and ground state.", "The gap in r²SCAN+rVV10 is typically 20 to 30% too narrow, by our tests."], "caution": "Some of these results are doubtful; see the notes after them.", "values": {"refractive_index_at_long_wavelengths": 1.83, "electronic_permittivity": 3.36, "refractive_index_at_589_nm": 1.88, "refractive_index_at_589_nm_by_polarisation": {"at 15° from c": 1.81, "at 19° from a": 1.85, "along b": 1.97}, "birefringence_at_long_wavelengths": 0.123, "birefringence_at_589_nm": 0.155, "abbe_number": 25, "onset_of_direct_absorption_at_1_per_μm_eV": 4.2, "onset_above_band_gap_eV": 0.1, "onset_of_direct_absorption_at_10_per_μm_eV": 4.75, "direct_absorption_at_589_nm_per_μm": 0, "efficiency_of_an_ideal_solar_cell_0.5_μm_thick_by_direct_absorption_percent": 0.0}, "structure": {"cell": {"a": 7.208, "b": 10.742, "c": 12.162, "beta": 94.15}, "sites": [["Co", "4c", 0.25, 0.25, 0], ["H", "4e", 0, 0.0463, 0.25], ["H", "8f", 0.0409, 0.2791, 0.3657], ["H", "8f", 0.1159, 0.2298, 0.5844], ["H", "8f", 0.1297, 0.3586, 0.8042], ["H", "8f", 0.1546, 0.0084, 0.0529], ["C", "8f", 0.0152, 0.2953, 0.5482], ["C", "8f", 0.025, 0.3203, 0.0662], ["C", "8f", 0.1129, 0.365, 0.8915], ["C", "8f", 0.1771, 0.4064, 0.0763], ["C", "8f", 0.22, 0.0547, 0.8181], ["C", "8f", 0.2299, 0.4345, 0.9679], ["O", "8f", 0.116, 0.0424, 0.3269], ["O", "8f", 0.2372, 0.1154, 0.7336]], "relaxed_in": "r²SCAN+rVV10", "starting_structure": "a measured one from the Crystallography Open Database"}, "ground_state": {"method": "r²SCAN+rVV10", "program": "dft", "energy_above_hull_meV_per_atom": 222, "magnetic_order": "none"}, "notes_on_the_results": {"notes": ["The shift to HSE06's gap, of 1.37 eV, is probably set by d or f levels. It would then be false for the other transitions, and this spectrum far from the real one.", "Every transition is moved up by 1.37 eV, which makes the least direct gap 4.10 eV, as in HSE06. That is also its band gap.", "The transition across r²SCAN+rVV10's least direct gap, at the zone-boundary point k = (0, 1, 0), is weak: its Kane energy 2|p|²/m is 0.02 eV, as a mean over polarisations. The first transition at that point whose mean Kane energy is 1 eV or more lies 0.84 eV higher.", "Some polarisation reaches 1 per μm at 4.18 eV, and at 4.34 eV all of them do, a spread of 0.16 eV. The first polarisation lies along b and the last at 22° from c, 90° apart.", "Up to 11 eV, the mean ε₂, smoothed, has peaks of 4.3 at 5.3 eV, 4.8 at 8.1 eV and 2.6 at 9.9 eV.", "If this gap lies between the filled and the empty d levels of Co, HSE06 may overstate it, since in pyrite it sets such levels over 1 eV farther apart than GW does (Zhang and Jiang, 2021, Front. Chem. 9, 747972). The onsets would then be too high, and the index too low.", "The remaining notes are on the crystal's structure and ground state.", "Its volume ends 6% smaller than in the measured structure from which it began. The calculation leaves out thermal and zero-point expansion."], "on_the_method": {"known_error": "In our test on pyrite, in which so large a shift was set by d levels, this method put the edge of absorption over 1 eV too high."}}, "run_times": {"this_property": ["HSE06 single point with band energies (52 atoms, 30 k-points, bands at 5 k-points): 61 s on 32 vCPUs (AMD EPYC).", "r²SCAN+rVV10 single point with independent-particle optics, 2 runs (52 atoms, 45 k-points): 29 s (1 k-point for the optics, 81 empty bands) and 4.2 min (129 empty bands) on 16 vCPUs (AMD EPYC).", "Together these used 1.8 vCPU-hours."]}}